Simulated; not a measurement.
{"formula": "La2Ti2O7", "space_group": "P2_1", "property": "Seebeck coefficient against doping and temperature", "of": {"carriers": "holes"}, "method": {"name": "Boltzmann equation at a constant relaxation time, on HSE06's bands with spin–orbit coupling, as our own script fitted them to its levels and r²SCAN's", "program": "The DFT code and BoltzTraP2 26.3.1", "known_error": "In our only tests with gaps over 1 eV in r²SCAN, on three oxides and TiCoSb, whose gaps reach 2.2 eV, it fell short of all 14 measured coefficients, typically by a third. Our checks add no k-points between the lines that a note describes, so a value can occasionally be off by several times what they show, above all where many bands cross near an edge, as in a supercell."}, "notes": ["Each mass is that of one parabolic band with as many holes and the same conductivity or Seebeck coefficient.", "The values without an axis are for grains of all orientations side by side. In so low a symmetry the axes are the conductivity's principal ones, which are found anew at each doping and temperature.", "While one sign of carrier conducts, the coefficient depends on how the relaxation time changes with energy, and not on its length. The second set of values has scattering in proportion to the density of states, which in doped crystals missed measurements by more, nearly always falling short, and sometimes had the wrong sign.", "Doping only moves the Fermi level in the static crystal's bands, which is crude at 10²¹ per cm³. Phonon drag and polarons are left out, and whether the crystal can be so doped or so heated isn't calculated.", "The remaining notes are on the crystal's structure and ground state.", "In a wide-gap oxide of Ti, V, Nb, Ta, Mo or W, the gap in r²SCAN is typically 0 to 15% below the measured edge of absorption, by our tests."], "caution": "Some of these results are doubtful; see the notes after them.", "structure": {"cell": {"a": 7.784, "b": 5.564, "c": 13.078, "beta": 98.57}, "sites": [["La", "2a", 0.1474, 0, 0.0819], ["La", "2a", 0.2267, 0.5906, 0.4026], ["La", "2a", 0.2792, 0.0963, 0.6148], ["La", "2a", 0.3505, 0.5429, 0.8894], ["Ti", "2a", 0.0318, 0.5845, 0.6193], ["Ti", "2a", 0.0775, 0.0533, 0.8225], ["Ti", "2a", 0.4168, 0.5491, 0.1741], ["Ti", "2a", 0.4726, 0.0858, 0.379], ["O", "2a", 0.0334, 0.3308, 0.5178], ["O", "2a", 0.0297, 0.8959, 0.686], ["O", "2a", 0.0864, 0.7929, 0.9076], ["O", "2a", 0.1033, 0.3861, 0.7266], ["O", "2a", 0.1216, 0.2734, 0.9303], ["O", "2a", 0.1741, 0.6319, 0.1952], ["O", "2a", 0.2233, 0.0508, 0.3924], ["O", "2a", 0.2733, 0.6612, 0.5932], ["O", "2a", 0.3274, 0.0217, 0.8084], ["O", "2a", 0.3834, 0.2782, 0.1028], ["O", "2a", 0.4033, 0.7633, 0.0611], ["O", "2a", 0.4381, 0.4001, 0.3154], ["O", "2a", 0.476, 0.3302, 0.5197], ["O", "2a", 0.4897, 0.8919, 0.2704]], "relaxed_in": "r²SCAN", "starting_structure": "a measured one from the Crystallography Open Database"}, "values": {"net_doping_per_cm3": [1e+18, 1e+19, 1e+20, 1e+21], "seebeck_coefficient_microvolt_per_K": {"300 K": [687, 489, 293, 116], "600 K": [776, 578, 380, 188], "900 K": [823, 625, 427, 231]}, "seebeck_coefficient_with_scattering_by_density_of_states_microvolt_per_K": {"300 K": [618, 420, 224, 46], "600 K": [718, 520, 322, 131], "900 K": [774, 575, 377, 182]}, "seebeck_coefficient_by_axis_microvolt_per_K": {"best conducting": {"300 K": [682, 484, 290, 109], "600 K": [800, 601, 403, 208], "900 K": [838, 639, 441, 243]}, "second": {"300 K": [665, 467, 269, 146], "600 K": [770, 572, 374, 181], "900 K": [819, 621, 423, 228]}, "third": {"300 K": [718, 520, 324, 87], "600 K": [752, 554, 356, 164], "900 K": [null, null, null, null]}}, "conductivity_over_relaxation_time_1e18_per_ohm_m_s": {"300 K": [0.0044, 0.044, 0.42, 2.9], "600 K": [0.0021, 0.021, 0.2, 1.7], "900 K": [0.0014, 0.014, 0.13, 1.2]}, "conductivity_over_relaxation_time_by_axis_1e18_per_ohm_m_s": {"best conducting": {"300 K": [0.0049, 0.049, 0.47, 3.2], "600 K": [0.0023, 0.023, 0.22, 2.0], "900 K": [0.0016, 0.016, 0.16, 1.5]}, "second": {"300 K": [0.0045, 0.044, 0.41, 3.0], "600 K": [0.0022, 0.022, 0.22, 1.8], "900 K": [0.0014, 0.014, 0.14, 1.3]}, "third": {"300 K": [0.0039, 0.039, 0.38, 2.4], "600 K": [0.0017, 0.017, 0.17, 1.3], "900 K": [null, null, null, null]}}, "fermi_level_below_the_valence_band_top_eV": {"300 K": [-0.15, -0.09, -0.03, 0.04], "600 K": [-0.38, -0.26, -0.14, -0.01], "900 K": [-0.62, -0.44, -0.26, -0.07]}, "conductivity_mass_in_electron_masses": {"300 K": [6.4, 6.4, 6.7, 9.8], "600 K": [14, 14, 14, 16], "900 K": [21, 21, 21, 23]}, "seebeck_mass_in_electron_masses": {"300 K": [4.5, 4.5, 4.5, 4.3], "600 K": [4.5, 4.5, 4.5, 4.3], "900 K": [4.3, 4.3, 4.3, 4.2]}, "highest_power_factor_over_relaxation_time_1e10_W_per_m_K2_s": {"300 K": 4.8, "600 K": 6.0, "900 K": 6.5}, "doping_at_that_power_factor_per_cm3": {"300 K": 4e+20, "600 K": 1e+21, "900 K": 1e+21}, "seebeck_coefficient_at_that_power_factor_microvolt_per_K": {"300 K": 186, "600 K": 190, "900 K": 231}, "gap_of_these_bands_eV": 4.48}, "ground_state": {"method": "r²SCAN", "program": "dft", "energy_above_hull_meV_per_atom": 0, "magnetic_order": "none"}, "notes_on_the_results": {"notes": ["The holes are so heavy that they may hop rather than move in bands, which the calculation assumes.", "The bands are r²SCAN's, corrected by a fit to HSE06's own levels at 34 k-points. Near the edges the fit misses a point that is left out of it by about 4 meV, on average.", "The bands have a gap of 4.48 eV, against a gap of 3.31 eV in r²SCAN with spin–orbit coupling. HSE06 places f bands only roughly, so these results would be unreliable if the narrow f bands of La lay near a band edge, which this calculation doesn't tell.", "The sums count the calculated bands' states within 1.2 eV of the band edges, with BoltzTraP2's limit on the Fermi function's argument (fd._FD_XMAX) set to 60. For the second set, our script finds the mean squared velocity at each energy in bins of 0.005 meV, on up to eight randomly shifted k-meshes.", "BoltzTraP2 interpolated the bands from 287 k-points that symmetry leaves distinct, and misses further points near the edges by about 3 meV. The crystal's lattice planes lie up to 12.9 Å apart, so each k-point near a band edge was put on a line of 16 across the zone, at right angles to those planes. As a check, the sums were repeated with lines of half as many, and with a Fourier series that is smoother from one line to the next, each time with other random shifts. That changes the given tables of Seebeck coefficients and conductivities by 5% or less, with a coefficient's size taken as at least 86 μV/K and at most 500. Any that it changes by over 5%, or doesn't give, is null, as is an axis's coefficient wherever its conductivity is. So is any mass or power factor that rests on one, or itself changes by over 10%, or whose best doping isn't settled.", "The highest power factor is sought among the dopings of 10¹⁷ to 10²¹ per cm³ that give the coefficient the carriers' own sign, and leave the Fermi level within 0.5 eV of the gap. At 900 K it is still rising at one of those limits."]}, "run_times": {"this_property": ["r²SCAN+SOC single point with band energies, 4 runs (44 atoms, 18 k-points): from 53 s (bands at 4 k-points) to 2.2 min (bands at 28 k-points) on 16 vCPUs (AMD EPYC), summing to 7.3 min.", "Gaussian-process model of a hybrid's correction to the bands, 3 runs: 1 to 2 s each on 4 vCPUs (AMD EPYC), summing to 5 s.", "HSE06+SOC single point with band energies, 5 runs (44 atoms, 9 k-points, bands at 6 k-points, light settings): 16 to 23 min each on 8 vCPUs (AMD EPYC), summing to 99 min.", "r²SCAN+SOC single point with band energies, 6 runs (44 atoms, 18 k-points): from 8.0 min (bands at 41 k-points) to 12 min (bands at 40 k-points) on 16 vCPUs (Intel Xeon), summing to 56 min.", "BoltzTraP2, band interpolation and Boltzmann transport, 3 runs (44 atoms, 86 bands): from 84 s (147 irreducible k-points) to 1.9 min (287 irreducible k-points) on 4 vCPUs (AMD EPYC), summing to 5.2 min.", "Together these used 30 vCPU-hours."]}}